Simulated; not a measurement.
{"formula": "Ba3V2S7", "space_group": "P6_3", "property": "relaxed structure and formation energy", "method": {"name": "r²SCAN+rVV10", "program": "dft", "known_error": "On compounds with a large volume per atom in our tests, it missed measured formation enthalpies by 0.06 eV per atom and volumes by 1.7% on average. Its competing phases and elements may have used any of our builds. Put on one zero, their energies agreed within 0.13 meV per atom in nine of ten, but about one magnetic run in fifty ended in another state."}, "notes": ["A learned potential took the relaxation's first steps, and DFT finished it. No distortion of lower symmetry was looked for, except any that an order of spins or orbitals brings, so the crystal may be unstable against one.", "The hull is built from a list of measured and predicted phases of these elements, in the same method. Most of those were relaxed by a learned potential and then loosely by DFT, which in a few left the potential's cell as it was.", "In our tests the cohesive energies of 22 transition metals missed by 0.4 eV per atom on average, and a compound carries its elements' errors in proportion.", "A label such as V1 counts that element's sites, in the structure's order.", "The formation energy is relative to bcc Ba, bcc V and orthorhombic S₈.", "Our list of phases has no other structure of this formula, so none was compared.", "r²SCAN+rVV10 can choose the wrong magnetic order, or give one to a crystal that really has none."], "caution": "Some of these results are doubtful; see the notes after them.", "values": {"formation_energy_eV_per_atom": -1.835, "energy_above_hull_meV_per_atom": 0, "cohesive_energy_eV_per_atom": 5.01, "band_gap_eV": 0.27, "gap_is_direct": false, "least_direct_gap_eV": 0.33, "density_g_per_cm3": 3.86, "volume_Å3_per_atom": 26.45, "magnetic_order": "ferromagnetic", "kind_of_order_is_decided_in_this_method": false, "net_moment_μB_per_formula_unit": 2.0, "dimensions_of_bonding": 3, "is_polar": true, "nearest_neighbours_Å": {"V–S": 2.13, "Ba–S": 3.08}, "neighbours": {"Ba": "8 S at 3.08 to 3.43 Å", "V1": "6 S (3 at 2.47 and 3 at 2.48 Å) and 2 V at 2.97 Å [VS₆ octahedron]", "V2": "4 S (1 at 2.13 and 3 at 2.15 Å) [VS₄ tetrahedron]", "S1": "1 V at 2.13 Å and 3 Ba at 3.21 Å", "S2": "2 V at 2.47 and 2.48 Å (74° apart) and 4 Ba at 3.08 to 3.43 Å", "S3": "1 V at 2.15 Å and 3 Ba (1 at 3.17, 1 at 3.23 and 1 at 3.26 Å)"}, "shortest_distances_of_other_pairs_Å": {"Ba–V": 3.84}, "lowest_mixture_of_other_formulas": [{"formula": "BaVS3", "space_group": "Cmc2_1", "share_of_atoms": 0.625, "formation_energy_eV_per_atom": -1.685}, {"formula": "Ba3VS5", "space_group": "Pnma", "share_of_atoms": 0.375, "formation_energy_eV_per_atom": -2.042, "structure_is_by_analogy": true}], "energy_above_that_mixture_meV_per_atom": -17}, "structure": {"cell": {"a": 11.106, "c": 5.941}, "sites": [["Ba", "6c", 0.1264, 0.3655, 0], ["V", "2a", 0, 0, 0.239], ["V", "2b", "1/3", "2/3", 0.5666], ["S", "2b", "1/3", "2/3", 0.209], ["S", "6c", 0.0685, 0.2021, 0.4884], ["S", "6c", 0.1262, 0.5967, 0.6871]], "relaxed_in": "r²SCAN+rVV10", "before_relaxation": {"source": "a guess, made by putting other elements into another crystal's structure, and relaxing or resizing it with learned potentials", "space_group": "P6_3", "cell": {"a": 11.28, "c": 5.98}, "sites": [["Ba", "6c", 0.1226, 0.3646, 0], ["V", "2a", 0, 0, 0.2323], ["V", "2b", "1/3", "2/3", 0.5734], ["S", "2b", "1/3", "2/3", 0.2166], ["S", "6c", 0.0654, 0.1991, 0.4831], ["S", "6c", 0.1301, 0.6027, 0.6947]]}}, "notes_on_the_results": {"notes": ["Through its 8 S, Ba shares faces with 2 Ba and 2 V, edges with 4 Ba and 1 V, and corners with 6 Ba and 4 V. Through its 6 S, V1 shares faces with 6 Ba and 2 V, and corners with 6 Ba. Through its 4 S, V2 shares edges with 3 Ba, and corners with 6 Ba.", "The relaxed crystal is itself among the listed phases, one built by analogy with a form of Ba₃V₂O₃S₄.", "The magnetic order is undecided, since the lowest states are too close to rank with confidence.", "A distortion to a lower symmetry shifts atoms by up to 0.02 Å, which is averaged out in the structure that is given. Before that averaging, V1 has 6 S (3 at 2.46, 1 at 2.47 and 2 at 2.49 Å).", "The band gap is indirect, from a point near k = (0.07, 0.47, 0.44) to a point near k = (0.48, 0.04, 0.32). Both edges of the gap belong to the majority spin. The least direct gap within one spin lies at a point near k = (0.2, 0.18, 0.39). Here k is in the reciprocal axes of the conventional cell.", "Calculated moments can open a gap as narrow as this crystal's in one that is really a metal, as r²SCAN's do in TaSe₂, though a real gap may also be wider."]}, "run_times": {"relaxation_and_ground_state": ["The learned potential PET-OMat, first guess at the structure, which DFT may not use (24 atoms): 9 s on 4 vCPUs (Intel Xeon).", "r²SCAN+rVV10 single point (24 atoms, 16 k-points, spin-polarised): 2.4 min on 4 vCPUs (AMD EPYC).", "r²SCAN+rVV10 single point, 6 runs (spin-polarised): from 40 s (24 atoms, 45 k-points, light settings) to 2.2 min (24 atoms, 112 k-points, light settings) on 16 vCPUs (AMD EPYC), summing to 8.2 min.", "r²SCAN+rVV10 relaxation (24 atoms, 112 k-points, spin-polarised, 7 steps): 5.1 min on 16 vCPUs (AMD EPYC).", "r²SCAN+rVV10 single point, 20 runs: from 10 s (24 atoms, 112 k-points, light settings) to 7.5 min (48 atoms, 64 k-points, spin-polarised, light settings) on 16 vCPUs (AMD EPYC), summing to 38 min.", "r²SCAN+rVV10 relaxation, 5 runs (spin-polarised): from 58 s (24 atoms, 32 k-points, 4 steps) to 1.7 min (48 atoms, 18 k-points, 5 steps) on 16 vCPUs (AMD EPYC), summing to 6.8 min.", "r²SCAN+rVV10 single point with band energies, 3 runs (24 atoms, 64 k-points, spin-polarised): from 57 s (bands at 15 k-points) to 2.0 min (bands at 93 k-points) on 16 vCPUs (AMD EPYC), summing to 4.3 min.", "Together these used 17 vCPU-hours."]}}